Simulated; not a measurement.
{"subject": "Segregation of S in place of W to the coincidence interface of tetragonal WSi2(110) with Ta-terminated WC-type TaN(0001)", "series": ["Guests in place of W at the coincidence interface of tetragonal WSi2(110) with Ta-terminated WC-type TaN(0001), in which the guest changes", "S in place of W at the interfaces of WSi2 (C11b), in which the other material or the faces that meet changes"], "method": "Plane-wave PAW r²SCAN, at a cutoff of 510 eV, with no spin–orbit coupling, zero-point energy or entropy. The periodic cell has 135 sites and one guest for every 0.71 nm² of the interface, 9.0 Å from its images. Its size is fixed, and its second interface, whose atoms are held, is 13.7 Å away across the WSi2. The learned potential PET-MAD proposed forms at the interface from 45 starts. r²SCAN relaxed 6 of those forms, mostly the likeliest to be lowest. The perfect crystal, in a cell of 81 sites, was searched likewise. Throughout, the perfect crystal included, the guest replaces one W atom. It may prefer another sort of site, which isn't compared here. A guest beside a vacancy wasn't tried, and a large one may lie lower there. Nor was it tried on the sites of the TaN or inside that, where it may lie lower. Relaxations ran to 0.015 eV/Å, looser than the program's default, on 6 k-points with a Gaussian smearing of 0.25 eV. Each energy is a single point on 34 k-points, at a smearing of 0.15 eV, with a search for lower electronic states, extrapolated to no smearing. In those the program solves a few k-points and interpolates to the rest, which isn't its default, and the search's trials take a coarser mesh. The other cells' meshes are about as dense. The other methods are such single points on r²SCAN's lowest structures, scaled to their own volume of WSi2: PBEsol (480 eV, lengths × 0.9988) and RPBE (480 eV, lengths × 1.011). Neighbours are an element's atoms up to 1.25 times as far as its nearest. A segregation energy is a form's energy less that of the guest's lowest form in the perfect crystal, so a negative one means that the interface binds it. The perfect crystal's lowest form was also relaxed in r²SCAN in a cell of 432 sites. That changes its lowest energy by -0.04 eV in r²SCAN, -0.03 eV in PBEsol and -0.03 eV in RPBE, and the segregation energies count from there. Whether the guest would dissolve or precipitate isn't tested.", "known_errors": "In our tests on 6 cases at interfaces, twice the area moved the lowest segregation energy by 0.04 eV on average (8% of the mean size, and at most 0.11 eV), and the change in the work of separation by 0.07 eV on average (8% of the mean size, and at most 0.18 eV). Harder searches on other potentials found a form over 0.05 eV lower, in the bulk or at the interface, in none of 20 random cases, and on the faces in 4 of 20. None of those tests had a compound wire or SiO2. In MoSi2 and WSi2 a defect's energy can converge slowly with the cell's size. So a weak binding's sign may differ at a lower coverage. ", "lab_check": "Too few measurements could be compared to pass or fail our segregation energies at interfaces. Against the only one, a loosely measured enthalpy at Al's interface with Al₂O₃, r²SCAN bound the guest too weakly, by 57% of the measured size.", "clean_interface": {"method": "r²SCAN", "surface_cells_of_wire_and_partner": [4, 9], "angle_between_their_shortest_lattice_vectors_deg": 0.2, "wire_strain_percent": 0, "partner_principal_strains_percent": [3.1, 2.3], "wire_thickness_A": 13.7, "partner_thickness_A": 11.0, "wire_atoms_in_a_full_layer": 12, "wire_atoms_added_at_the_interface": 0, "wires_outer_layers": [{"atoms": 12, "spacing_from_the_partners_first_layer_A": 2.37}], "pairs_across_the_interface": {"Si-N": {"shortest_A": 3.71}, "Si-Ta": {"shortest_A": 2.53, "within_3.37_A": {"pairs_per_nm2": 26.8, "mean_A": 2.85}}, "W-N": {"shortest_A": 3.86}, "W-Ta": {"shortest_A": 2.58, "within_3.98_A": {"pairs_per_nm2": 24.0, "mean_A": 3.27}}}, "work_of_separation_J_m2": 4.76, "work_of_parting_one_layer_within_the_wire_J_m2": 4.04, "found_by": "learned potentials' searches over translations and the number of the wire's formula units, with the lowest forms relaxed in r²SCAN. The orientation and termination were chosen, and the interface was kept sharp."}, "in_the_perfect_crystal": [{"form": "in place of W", "r²SCAN": {"site_without_the_guest": {"neighbours": "10 Si at a mean 2.61 Å and 4 W at a mean 3.21 Å", "Voronoi_volume_A3": 13.4}, "guest_off_that_site_A": 0.83, "guest_to_neighbours_A": {"Si": [2.07, 2.37, 2.37, 2.38, 2.38]}, "guest_Voronoi_volume_A3": 13.5, "largest_move_of_the_host_A": 0.29, "guest_Bader_charge_e": -1.6}}], "at_the_interface": [{"form": "in place of W, 0.6 Å from the plane (the roomiest site)", "such_places_per_nm2": 1.41, "r²SCAN": {"site_without_the_guest": {"neighbours": "8 Si at a mean 2.63 Å, 1 Ta at a mean 2.58 Å and 2 W at a mean 3.19 Å", "Voronoi_volume_A3": 14.4}, "guest_off_that_site_A": 1.18, "guest_to_neighbours_A": {"Si": [2.15, 2.51, 2.58], "Ta": [2.31, 2.64, 2.67]}, "guest_Voronoi_volume_A3": 14.9, "largest_move_of_the_host_A": 0.53, "guest_Bader_charge_e": -1.37, "segregation_energy_eV": -3.41}}, {"form": "in place of W, 0.4 Å from the plane", "such_places_per_nm2": 1.41, "r²SCAN": {"site_without_the_guest": {"neighbours": "8 Si at a mean 2.61 Å, 2 Ta at a mean 2.86 Å and 2 W at a mean 3.21 Å", "Voronoi_volume_A3": 14.3}, "guest_off_that_site_A": 1.14, "guest_to_neighbours_A": {"Si": [2.28, 2.42], "Ta": [2.32, 2.38, 2.5], "N": [3.04]}, "guest_Voronoi_volume_A3": 14.9, "largest_move_of_the_host_A": 0.28, "guest_Bader_charge_e": -1.36, "segregation_energy_eV": -2.79}}, {"form": "in place of W, 0.4 Å from the plane", "such_places_per_nm2": 1.41, "r²SCAN": {"site_without_the_guest": {"neighbours": "8 Si at a mean 2.62 Å, 3 Ta at a mean 3.01 Å and 2 W at a mean 3.21 Å", "Voronoi_volume_A3": 14.3}, "guest_off_that_site_A": 1.0, "guest_to_neighbours_A": {"Ta": [2.38, 2.39, 2.45], "Si": [2.45, 2.46, 2.7, 3.02], "N": [3.06]}, "guest_Voronoi_volume_A3": 14.6, "largest_move_of_the_host_A": 0.22, "guest_Bader_charge_e": -1.27, "segregation_energy_eV": -2.33}}, {"form": "in place of W, 0.4 Å from the plane", "such_places_per_nm2": 1.41, "r²SCAN": {"site_without_the_guest": {"neighbours": "8 Si at a mean 2.59 Å, 3 Ta at a mean 3.07 Å and 2 W at a mean 3.19 Å", "Voronoi_volume_A3": 14.2}, "guest_off_that_site_A": 1.16, "guest_to_neighbours_A": {"Si": [2.19, 2.44], "Ta": [2.34, 2.38, 2.54]}, "guest_Voronoi_volume_A3": 14.6, "largest_move_of_the_host_A": 0.24, "guest_Bader_charge_e": -1.41, "segregation_energy_eV": -2.01}}], "lowest_form": {"segregation_energy_eV": {"r²SCAN": -3.41, "PBEsol": -3.08, "RPBE": -2.94}, "agreement": "The methods agree on the sign. In r²SCAN, PBEsol and RPBE the interface binds the guest. They span 0.47 eV, or 14% of the largest."}, "cohesion": {"method": "The cell is parted between its two materials by 13 Å of vacuum, with a dipole correction, and relaxed. The change in the work of separation is the guest's energy on the faces less that in its lowest form at the interface (Rice and Wang's measure), so a positive one strengthens it and a negative one embrittles it. This is ideal brittle parting, with no plasticity, and it matters only as far as the guest gathers there. r²SCAN relaxed 2 of the potential's forms on the faces. The two materials stay joined at the cell's second interface.", "lab_check": "This sort missed its lab check, of the sign of a guest's effect on adhesion. With the guest in the lowest form that counted on either face, r²SCAN (in some cases r²SCAN+rVV10) had the right sign in 12 of 13 cases where it lowers a measured adhesion, and in 6 of 11 where it raises one (3 of 11 before we found values on oxides' faces unsound, and stopped counting them). With the guest kept on the wire's face those were 9 of 13 and 9 of 11. Most of the measurements are loose, and a bare face can be far more reactive than a real one.", "doubts": ["Some of these results are doubtful; see the notes after them."], "with_the_guest_on_the_face_of_the_wire": {"form": "1.6 Å beyond the outermost plane of the face of WSi2, with one W site left empty 3.2 Å away", "r²SCAN": {"site_without_the_guest": {"neighbours": "8 Si at a mean 2.58 Å and 2 W at a mean 3.15 Å"}, "guest_off_that_site_A": 3.21, "guest_to_neighbours_A": {"Si": [2.2, 2.2], "W": [2.62]}, "largest_move_of_the_host_A": 0.14, "guest_Bader_charge_e": -1.29, "change_in_work_function_eV": 0.25, "segregation_energy_eV": -6.65}, "change_in_work_of_separation_eV_per_guest": {"r²SCAN": -3.23, "PBEsol": -2.95, "RPBE": -3.15}, "at_this_coverage": {"r²SCAN": {"J_m2": -0.73, "percent_of_the_clean_work": -15.3}}, "agreement": "The methods agree on the sign. In r²SCAN, PBEsol and RPBE it lowers the work of this parting, which isn't the easiest. They span 0.28 eV, or 9% of the largest."}, "with_the_guest_on_the_face_of_the_other_material": {"form": "1.7 Å beyond the outermost plane of the face of TaN, with one W site left empty on the other face", "r²SCAN": {"site_without_the_guest": {"neighbours": "8 Si at a mean 2.58 Å and 2 W at a mean 3.15 Å"}, "guest_to_neighbours_A": {"Ta": [2.46, 2.47, 2.48], "N": [3.14]}, "largest_move_of_the_host_A": 0.09, "guest_Bader_charge_e": -1.06, "change_in_work_function_eV": 0.06, "segregation_energy_eV": -8.33}, "change_in_work_of_separation_eV_per_guest": {"r²SCAN": -4.92, "PBEsol": -4.59, "RPBE": -4.72}, "at_this_coverage": {"r²SCAN": {"J_m2": -1.11, "percent_of_the_clean_work": -23.4}}, "agreement": "The methods agree on the sign. In r²SCAN, PBEsol and RPBE it lowers the work of separation of the interface. They span 0.33 eV, or 7% of the largest."}, "notes_on_the_results": {"doubts": ["In r²SCAN, on the faces, the cell without the guest is magnetic, which may be an artefact.", "The clean WSi2 parts more easily within itself, so this isn't where the joint would break, and its own atoms may also gain by staying on the other face."]}}, "structure": {"about": "The lowest form at the interface, relaxed in r²SCAN, in Å, from the guest outwards. The interface is normal to z.", "cell": [[9.029, 0.0, 0.0], [4.46, 7.851, 0.0], [-0.123, 0.212, 24.719]], "atoms": "S 0.00 0.00 0.00; Si 1.82 1.09 -0.32; Ta -1.19 -0.74 1.84; Si 1.49 -1.95 -0.51; Si -1.01 2.32 -0.50; Ta 0.35 1.94 1.76; Ta 1.89 -0.68 1.77; Si 0.15 0.16 -2.94; Si -0.90 -3.08 -0.47; N 0.43 0.21 3.24; Si -3.16 0.81 -0.48; Si -1.99 -1.09 -2.56; Si -3.15 -1.81 -0.43; Ta -2.53 1.99 1.80; W 3.64 -0.50 -0.64; W 0.21 -2.41 -2.85; Ta 0.52 -3.24 1.80; W 1.32 3.46 -0.63; W -2.06 1.48 -2.85; Si 2.44 -1.10 -2.84; Si 0.18 2.78 -2.84; W 2.42 1.48 -2.86; N -2.56 0.22 3.25; N -1.03 -2.41 3.26; Ta 3.46 1.99 1.69; N -1.05 2.84 3.22; Si 3.73 2.22 -0.87; N 1.99 -2.38 3.21; Ta -4.07 -0.63 1.81; Ta -2.55 -3.26 1.82; N 1.94 2.83 3.19; N 3.46 0.22 3.19; Ta -1.04 -0.67 4.66; Ta 0.45 1.95 4.63; Ta 1.97 -0.66 4.64; Si -2.04 -3.71 -2.87; Si -4.30 0.17 -2.88; W -0.93 -0.44 -5.17; Si 1.31 0.87 -5.16; Si 1.32 -1.75 -5.14; Ta -2.56 1.96 4.64; Si -0.96 2.16 -5.14; W -4.27 -2.41 -2.89; Ta 0.49 -3.28 4.64; N -4.05 -2.40 3.24; Si -0.92 -3.04 -5.13; Ta 3.46 1.95 4.61; Si -3.18 0.86 -5.13; N 0.47 0.20 6.08; Ta -4.05 -0.66 4.65; Ta -2.53 -3.29 4.66; Si 4.72 2.82 -2.96; W 3.58 -0.44 -5.14; Si -3.17 -1.74 -5.13; Si -5.41 -3.11 -0.85; W 1.29 3.48 -5.14; N 4.95 2.84 3.21; Ta -5.48 -3.22 1.67; N -2.54 0.20 6.08; Si 3.54 2.16 -5.16; N -1.03 -2.42 6.09; N -1.05 2.82 6.06; W 5.82 3.44 -0.66; N 2.00 -2.42 6.07; N 1.95 2.81 6.07; N 3.47 0.20 6.07; Si 0.16 0.23 -7.41; Ta -1.03 -0.69 7.52; N -4.03 -2.43 6.08; Ta 0.46 1.93 7.52; W 0.20 -2.39 -7.40; Si -2.07 -1.07 -7.44; Ta 1.99 -0.69 7.52; W -2.09 1.55 -7.42; Si 2.46 -1.07 -7.41; Ta -5.53 -3.28 4.63; Si 0.16 2.85 -7.41; W 2.43 1.54 -7.42; Si -5.41 -3.04 -5.14; Si -6.55 -3.74 -2.93; Ta -2.56 1.93 7.48; Ta 0.49 -3.30 7.49; N 4.95 2.81 6.05; Ta 3.46 1.93 7.48; W 5.81 3.49 -5.14; Si -2.07 -3.70 -7.40; Ta -4.03 -0.69 7.51; Ta -2.51 -3.30 7.53; Si 2.45 -3.70 -7.44; Si 4.69 0.23 -7.40; W -4.32 -2.38 -7.41; N 0.49 0.18 8.93; Si 4.69 2.85 -7.43; N -2.53 0.19 8.91; N -1.00 -2.44 8.95; N -1.05 2.77 8.91; N 2.03 -2.44 8.93; N 1.96 2.78 8.95; N 3.50 0.16 8.91; W -0.96 -0.41 -9.68; Si 1.29 0.92 -9.70; Si 1.28 -1.72 -9.64; Ta -5.52 -3.31 7.51; Si -0.97 2.21 -9.71; N -4.02 -2.44 8.96; Si -0.92 -3.01 -9.64; Si -3.21 0.91 -9.74; W 3.56 -0.39 -9.68; Si -3.22 -1.70 -9.70; W 1.26 3.53 -9.67; Ta -0.99 -0.62 10.39; N 4.93 2.82 8.84; Si 3.54 2.22 -9.72; Ta 0.42 1.84 10.41; Ta 2.04 -0.69 10.46; Ta -2.66 1.99 10.27; Ta 0.54 -3.29 10.33; Ta 3.46 1.89 10.30; Ta -3.98 -0.73 10.36; Ta -2.49 -3.35 10.47; Si -5.46 -3.02 -9.70; W 5.79 3.52 -9.70; Si 2.38 -1.06 -11.74; Si 0.20 0.20 -12.05; W 0.13 -2.35 -11.93; W -2.00 1.53 -11.94; Ta -5.50 -3.37 10.38; Si -2.13 -1.08 -12.02; W 2.38 1.62 -11.95; Si 0.17 2.98 -12.04; Si -2.04 -3.66 -11.75; Si 2.34 -3.62 -12.06; W -4.39 -2.32 -11.95; Si 4.63 0.34 -12.09; Si 4.70 2.86 -12.19"}, "run_times": ["relaxations with the learned potential PET-MAD, which propose the guest's sites, 3 runs (81 to 135 atoms): 76 to 270 s each on 16 vCPUs (AMD EPYC, Intel Xeon).", "r²SCAN relaxation, 16 runs (81 to 135 atoms): 62 to 2,237 s each on 8 vCPUs (AMD EPYC, AMD EPYC 9755, Intel Xeon).", "r²SCAN single point, with a search for lower electronic states, in the DFT code, 4 runs (81 atoms): 194 to 464 s each on 8 vCPUs (AMD EPYC).", "PBEsol stresses of the perfect crystal, for its lattice, in the DFT code (3 atoms): 22 s on 16 vCPUs (AMD EPYC).", "PBEsol single point, with a search for lower electronic states, in the DFT code, 4 runs (81 atoms): 82 to 332 s each on 8 vCPUs (AMD EPYC, Intel Xeon).", "RPBE stresses of the perfect crystal, for its lattice, in the DFT code (3 atoms): 25 s on 16 vCPUs (AMD EPYC).", "RPBE single point, with a search for lower electronic states, in the DFT code, 4 runs (81 atoms): 119 to 338 s each on 8 vCPUs (AMD EPYC, Intel Xeon).", "r²SCAN single point, with a search for lower electronic states, in the DFT code, 5 runs (135 atoms): 793 to 1,604 s each on 16 vCPUs (AMD EPYC, Intel Xeon).", "PBEsol single point, with a search for lower electronic states, in the DFT code, 5 runs (135 to 432 atoms): 24 to 74 s each on one H100.", "PBEsol single point, with a search for lower electronic states, in the DFT code, 2 runs (135 atoms): 25 to 65 s each on one H200.", "RPBE single point, with a search for lower electronic states, in the DFT code (135 atoms): 365 s on 16 vCPUs (Intel Xeon).", "RPBE single point, with a search for lower electronic states, in the DFT code, 2 runs (135 atoms): 36 to 62 s each on one H200.", "r²SCAN relaxation, in which at least one calculation stopped for want of memory, 2 runs: 1,069 to 1,074 s each on 8 vCPUs (AMD EPYC, Intel Xeon).", "r²SCAN relaxation (135 atoms): 15 s on one H200.", "r²SCAN relaxation, 2 runs (135 to 432 atoms): 16 to 21 s each on one H100.", "r²SCAN single point, with a search for lower electronic states, in the DFT code (135 atoms): 140 s on one H200.", "r²SCAN single point, with a search for lower electronic states, in the DFT code, 4 runs (135 to 432 atoms): 51 to 192 s each on one H100.", "RPBE single point, with a search for lower electronic states, in the DFT code, 4 runs (135 to 432 atoms): 23 to 95 s each on one H100."]}